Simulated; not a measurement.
{"formula": "AgAuCr2Se4", "space_group": "P-6m2", "property": "magnetic ground state among collinear orders", "method": {"name": "r²SCAN", "program": "dft", "known_error": "On insulators without a U in our tests, it told rightly whether a magnet has a net moment or is an antiferromagnet in 124 of 135, missed measured ordered moments by 0.4 μB on average, and gave an order to 9 of 22 that really have none. Its competing phases and elements may have used one too. Put on one zero, their energies agreed within 0.13 meV per atom in nine of ten, but about one magnetic run in fifty ended in another state."}, "notes": ["The moments are spins alone, and a site's is that within a sphere whose radius is about 0.4 of its atom's shortest bond.", "A label such as Se1 counts that element's sites, in the structure's order.", "The values with spin–orbit coupling rest on a further run, with no atom moved and the spins started along c. All the others leave it out.", "With spin–orbit coupling a gap in r²SCAN is usually too narrow, so it needn't be nearer the real one than the gap without."], "caution": "Some of these results are doubtful; see the notes after them.", "structure": {"cell": {"a": 3.72, "c": 15.119}, "sites": [["Ag", "1a", 0, 0, 0], ["Au", "1d", "1/3", "2/3", 0.5], ["Cr", "2i", "2/3", "1/3", 0.2526], ["Se", "2g", 0, 0, 0.1638], ["Se", "2h", "1/3", "2/3", 0.3403]], "relaxed_in": "r²SCAN", "starting_structure": "a calculated one from the Open Quantum Materials Database"}, "values": {"magnetic_order": "antiferromagnetic", "kind_of_order_is_decided_in_this_method": true, "net_moment_μB_per_formula_unit": 0.0, "site_moments_μB": {"Cr": [2.89, -2.89], "Se1": [0.09, -0.09], "Se2": [0.09, -0.09]}, "with_spin_orbit": {"sizes_of_spin_moments_μB": {"Cr": 2.89}}, "without_it_on_the_same_k_points": {"sizes_of_spin_moments_μB": {"Cr": 2.89}}, "list_of_orders": [{"order": "the ground state's order (spins opposed in none of the Cr–Cr pairs at 3.72 Å, none at 7.44 Å, all at 7.48 Å and all at 7.64 Å)", "energy_meV_per_magnetic_atom": -5.0}, {"order": "spins opposed in none of the Cr–Cr pairs at 3.72 Å, none at 7.44 Å, all at 7.48 Å and none at 7.64 Å", "energy_meV_per_magnetic_atom": -3.4}, {"order": "spins opposed in none of the Cr–Cr pairs at 3.72 Å, none at 7.44 Å, none at 7.48 Å and all at 7.64 Å", "energy_meV_per_magnetic_atom": -2.0}, {"order": "parallel spins", "energy_meV_per_magnetic_atom": 0}]}, "ground_state": {"method": "r²SCAN", "program": "dft", "energy_above_hull_meV_per_atom": 10}, "notes_on_the_results": {"notes": ["By their coarse meshes of k-points, the list's energies can be several meV off.", "Spins are parallel out to 7.44 Å, and opposed in all of the Cr–Cr pairs at 7.48 Å and in all at 7.64 Å. The spins form alternating (001) layers, 7.5 to 7.6 Å apart.", "This is the lowest state found from 11 collinear starts. The list's distances and energies, per Cr, are from rougher runs with fewer k-points, on the structure relaxed from parallel spins. With the full k-points, and relaxed only where that promised a gain, this state lies 4.8 meV per Cr below parallel spins. Relaxing this order promised next to no gain, so its structure is the one to which the parallel start relaxed. The list leaves out further states, from +8.0 up.", "Without a U, the gap in r²SCAN of a compound with moments on an open d shell can be several times too narrow."]}}